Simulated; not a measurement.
{"formula": "Hf3SnO8", "space_group": "P2", "property": "point defect", "of": {"defect": "Al on Hf's site", "site": ["Hf", "1c", 0.5, 0.4998, 0]}, "method": {"name": "HSE06 supercell at one k-point, with the atoms held where r²SCAN left them after a search in PBEsol, and corrected for its size", "program": "VASP 6.6.1, with our DFT code for the band gap and the permittivities, and pydefect 0.10.1 for the correction", "known_error": "Only two deep acceptors' levels were checked, which were 0.06 and 0.13 eV deeper than measured; it binds localised holes less deeply than our study in r²SCAN, by up to 2 eV in the widest gaps."}, "notes": ["This Al has no valence electron left to give once the defect's charge is −1, so at +1 the further holes are on the host's atoms. Only the nearest neighbours are listed, so longer bonds may be left out.", "The remaining notes are on the crystal's structure and ground state.", "The gap in r²SCAN is typically 20 to 30% too narrow, by our tests."], "caution": "Some of these results are doubtful; see the notes after them.", "structure": {"cell": {"a": 4.882, "b": 5.728, "c": 5.217, "beta": 90.51}, "sites": [["Hf", "1a", 0, 0, 0], ["Hf", "1b", 0, 0.6424, 0.5], ["Hf", "1c", 0.5, 0.4998, 0], ["Sn", "1d", 0.5, 0.1474, 0.5], ["O", "2e", 0.2208, 0.7115, 0.83], ["O", "2e", 0.231, 0.9239, 0.329], ["O", "2e", 0.2729, 0.4225, 0.3251], ["O", "2e", 0.2752, 0.2105, 0.8249]], "relaxed_in": "r²SCAN", "starting_structure": "a calculated one from the Materials Project"}, "values": {"host_band_gap_eV": 5.51, "stable_charges": null, "transition_levels": [{"charges": "+2/+1", "above_valence_band_eV": null, "below_conduction_band_eV": null}, {"charges": "+1/0", "above_valence_band_eV": null, "below_conduction_band_eV": null}, {"charges": "0/-1", "above_valence_band_eV": 1.13, "below_conduction_band_eV": 4.38}]}, "ground_state": {"method": "r²SCAN", "program": "our DFT code", "energy_above_hull_meV_per_atom": 34, "magnetic_order": "none"}, "notes_on_the_results": {"notes": ["Charges from +3 to −1 were calculated, in a supercell of 96 atoms whose images lie 11.3 Å apart. There, at one mean-value k-point, away from Γ, VASP relaxed 19 defect structures with PBEsol, and then, with r²SCAN, the best at each charge that the defect held. A relaxation stops, often at its first step in the second functional, once it is predicted to gain under 4 meV more in the first or 8 meV in the second, and that gain is counted. One that runs out of steps may have up to 50 meV left. The size correction (after Kumagai and Oba) uses a static permittivity of 17 to 21 by axis. Of three sites it is on the one that is lowest at a charge of −1, by 0.03 and 0.14 eV in PBEsol. Its other charges were started only there, and on another site its levels may differ.", "VASP then ran HSE06 on five of the defect's structures and on the perfect cell, with the atoms held. Those are the states that were stable in r²SCAN or might become so, and the hybrid hasn't tested any other charge. The valence-band top is the perfect cell's highest level, moved by r²SCAN's step from its k-point to the true top, and the gap of 5.5 eV is HSE06's by our DFT code. These values leave out spin–orbit coupling, which hardly changes the ground state's gap.", "The study in r²SCAN has these doubts. The closed shell at a charge of +1 came out unstable beside a stable open one, from whose structure it wasn't started. So a lower form or spin of it may have been missed, and its energy and levels aren't settled. By this method a hole also traps itself in the perfect crystal, by 0.74 eV, so no more than the rest of its depth binds it to the defect. The hybrid ran only on its structures, so a level beside a charge of +1 isn't settled here either.", "As the Fermi level rises through the gap, the defect's charge seems to go from +2 to +1, then 0, then −1. (+2/+1) isn't settled, and came out 0.58 eV above the valence-band top and 4.93 eV below the conduction-band bottom. (+1/0) isn't settled, and came out 1.02 eV above the valence-band top and 4.49 eV below the conduction-band bottom. (0/−1) lies 1.13 eV above the valence-band top and 4.38 eV below the conduction-band bottom.", "Counting from the valence-band top, the study from r²SCAN's energies, in the same gap, has (+2/0) unsettled at 0.56 eV; (0/−1) at 1.49 eV. That study's energy at a charge of 0 isn't plain r²SCAN's, whose self-interaction tends to spread a carrier. The trapped hole's energy is taken from its orbital, as calculated in the same structure without that carrier. Not all of that study's levels are settled.", "At a charge of −1, it has 6 O at 1.96 to 2.05 Å, where Hf had 6 O at 2.02 to 2.18 Å. At a charge of 0, with one unpaired electron and 82% of the atoms' spin on one O, it has 6 O at 1.92 to 2.04 Å, where Hf had 6 O at 2.02 to 2.18 Å. At a charge of +1, it has 6 O at 1.82 to 2.25 Å, where Hf had 6 O at 2.02 to 2.18 Å, and lies 0.4 Å off the site, and one O atom has moved 1.1 Å off its site, and two O have formed a bond of 1.52 Å. At a charge of +2, with one unpaired electron and 84% of the atoms' spin on two O, it has 6 O at 1.77 to 2.38 Å, where Hf had 6 O at 2.02 to 2.18 Å, and lies 0.5 Å off the site, and one O atom has moved 1.3 Å off its site, and two O have formed a bond of 1.46 Å.", "At a charge of +1, HSE06 leaves a force of 1.1 eV/Å, net of any in the perfect cell, on an atom, so that state might gain up to some tenths of an eV by relaxing. With self-interaction taken out, the study in r²SCAN traps a hole 1.49 eV from the valence-band top, at a charge of 0. Methods can differ by half an eV or more on such a carrier, even on one structure.", "HSE06 often makes so wide a gap too narrow, by a few tenths of an eV or, in the widest, by over 2 eV, so levels may lie further from one edge or both than is given, and one just inside the true gap may be missed."]}, "run_times": {"this_property": ["Our DFT code, r²SCAN single point (12 atoms, 72 k-points): 16 s on 4 vCPUs (Intel Xeon Platinum 8488C).", "Our DFT code, HSE06 single point with band energies (12 atoms, 36 k-points, bands at 2 k-points): 48 s on 16 vCPUs (AMD EPYC).", "Our DFT code, r²SCAN single point with band energies (12 atoms, 128 k-points, bands at 4 k-points): 18 s on 4 vCPUs (Intel Xeon 6975P-C).", "Our DFT code, r²SCAN DFPT Γ-point phonons, permittivity and Born charges with their ground state (12 atoms, 72 k-points, further k-points of its own for the field's response): 28 s on 16 vCPUs (AMD EPYC).", "pydefect, finite-size charge corrections, 32 runs: 2 s each on 4 vCPUs, summing to 64 s.", "Its runs, timed or not, include those on the perfect crystal, and the semilocal search for the defect's structures."]}}